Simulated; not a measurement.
{"formula": "ThO2", "space_group": "Fm-3m", "property": "relaxed structure and formation energy", "method": {"name": "r²SCAN", "program": "our DFT code", "known_error": "On oxides and halides in our tests, it missed measured formation enthalpies by 0.07 eV per atom and volumes by 1% on average. Its competing phases and elements may have used one too. Put on one zero, their energies agreed within 0.13 meV per atom in nine of ten, but about one magnetic run in fifty ended in another state."}, "notes": ["A learned potential took the relaxation's first steps, and DFT finished it. No distortion of lower symmetry was looked for, except any that an order of spins or orbitals brings, so the crystal may be unstable against one.", "The values with spin–orbit coupling rest on a further run, with no atom moved. All the others leave it out. In our tests on ThN and ThTe, the coupling raised the formation energy by 0.01 eV per atom in our DFT code, but by 0.06 and 0.03 in VASP.", "The hull is built from a list of measured and predicted phases of these elements, in the same method. Most of those were relaxed by a learned potential and then loosely by DFT, which in a few left the potential's cell as it was.", "In our tests the cohesive energies of Th to Cm missed by up to 1 eV per atom.", "The formation energy is relative to fcc Th and O₂ molecules.", "Thorium has no stable isotope, so this crystal is radioactive.", "The gap in r²SCAN is typically 20 to 30% too narrow, by our tests."], "values": {"formation_energy_eV_per_atom": -4.194, "energy_above_hull_meV_per_atom": 0, "cohesive_energy_eV_per_atom": 8.07, "band_gap_eV": 4.91, "gap_is_direct": false, "least_direct_gap_eV": 4.99, "density_g_per_cm3": 9.98, "volume_Å3_per_atom": 14.65, "magnetic_order": "none", "formation_energy_with_spin_orbit_eV_per_atom": -4.192, "band_gap_with_spin_orbit_eV": 4.91, "least_direct_gap_with_spin_orbit_eV": 4.98, "dimensions_of_bonding": 3, "is_polar": false, "nearest_neighbours_Å": {"Th–O": 2.43}, "neighbours": {"Th": "8 O at 2.43 Å [ThO₈ cube]", "O": "4 Th at 2.43 Å"}, "shortest_distances_of_other_pairs_Å": {"Th–Th": 3.96}, "lowest_mixture_of_other_formulas": [{"formula": "Th13O24", "space_group": "P1", "share_of_atoms": 0.949, "formation_energy_eV_per_atom": -4.032, "structure_is_by_analogy": true}, {"formula": "O2", "space_group": "C2/m", "share_of_atoms": 0.051, "formation_energy_eV_per_atom": -0.028, "structure_is_from": "the Materials Project"}], "energy_above_that_mixture_meV_per_atom": -367}, "measured": ["Measured at an unlisted temperature: a = 5.592 Å (Hund and Dürrwächter, Zeitschrift für anorganische und allgemeine Chemie 265, 67, 1951; COD 1541590). The relaxed volume is 0.5% larger.", "The measured enthalpy of formation is −4.238 eV per atom, at 298 K, taken here to be of the form with space group Fm-3m (quoted by Peterson and Curtis, ORNL-4603, 1970).", "The measured band gap is 5.9 eV, at an unstated temperature, on a single crystal and a film, taken here to be of the form with space group Fm-3m (quoted by Elwell et al., Nature, 2025).", "The measured bulk modulus is 193 GPa, at 298 K, from the elastic constants, on a single crystal (assessed by Belle and Berman, WAPD-TM-1340, 1978).", "The measured isotropic shear modulus is 97.2 GPa, at 298 K, from the elastic constants, on a single crystal (assessed by Belle and Berman, WAPD-TM-1340, 1978).", "The measured isotropic Young's modulus is 249.7 GPa, at 298 K, from the elastic constants, on a single crystal (assessed by Belle and Berman, WAPD-TM-1340, 1978).", "The measured isotropic Poisson's ratio is 0.284, at 298 K, from the elastic constants, on a single crystal (assessed by Belle and Berman, WAPD-TM-1340, 1978).", "The measured hardness is 7.45 GPa, a Knoop hardness, under a load of 1 kg, at room temperature, on pellets of 98% density (quoted by Belle and Berman, WAPD-TM-1340, 1978).", "The measured melting point is 3623 K (quoted by Wikipedia).", "The measured heat capacity is 20.6 J/(K·mol of atoms), at 298.15 K (quoted by the CRC Handbook of Chemistry and Physics, 2000).", "The measured standard entropy is 21.73 J/(K·mol of atoms), at 298.15 K (quoted by the CRC Handbook of Chemistry and Physics, 2000).", "The measured mean linear thermal expansion is 9.32 × 10⁻⁶/K, a mean over that range, from 299 to 1,273 K, by x-ray diffraction, on a polycrystal (Kempter and Elliott, The Journal of Chemical Physics, 1959).", "The measured thermal conductivity of the lattice is 15.4 W/(m K), at about 93% of the theoretical density, at 300 K, on a ceramic (quoted by Peterson and Curtis, Oak Ridge National Laboratory report, 1970).", "The measured highest Raman-active phonon that isn't an LO mode is 466 cm⁻¹, by Raman spectroscopy, on a single crystal (Pek et al., arXiv:2412.12329, 2024).", "The measured static permittivity is 20.4, through the Lyddane–Sachs–Teller relation, at room temperature, by infrared ellipsometry, on a single crystal (Knight et al., Journal of Applied Physics, 2020).", "The measured refractive index is 2.105, for light of 589 nm (quoted by Peterson and Curtis, ORNL-4603, 1970).", "The measured elastic constants are C₁₁ = 360.7 GPa, C₁₂ = 111.6 GPa and C₄₄ = 79.5 GPa, at room temperature, by time-domain Brillouin scattering, on a single crystal (Khanolkar et al., arXiv:2303.01539, 2023).", "A measured enthalpy of formation is usually for about 298 K, and from the elements in their standard states. It includes zero-point motion and the heat that the compound and its elements take up from 0 K, which a calculated formation energy leaves out.", "A measured gap includes the effects of vibrations and of spin–orbit coupling, which usually narrow it, and an optical one is lower again by the exciton's binding. Where the gap is indirect, a value that isn't said to be direct or indirect may be the lowest direct gap.", "Measured: band gap 5.4 eV (fluorite (cubic), single crystal, spectroscopic ellipsometry).", "Measured: band gap 5.75 eV.", "Measured: band gap 6.0 eV (fluorite).", "Measured: cohesive energy 8.022 eV per atom (heats of formation).", "Measured: cohesive energy 7.95 eV per atom (cubic, atomization enthalpy at 298 K, thermochemical cycle).", "Measured: density 10.01 g/cm³ (bulk density of ceramic product).", "Measured: density 9.86 g/cm³ (theoretical density).", "Measured: density 10 g/cm³ (face-centred cubic).", "Measured: formation enthalpy -1226.4 kJ/mol, or -4.2369 eV/atom (fluorite, 298 K, combustion calorimetry).", "Measured: formation enthalpy -1227.2 kJ/mol, or -4.2397 eV/atom.", "Measured: formation enthalpy -1227 kJ/mol (thorianite, cubic, 298 K).", "Measured: volume 14.57 Å³/atom (diffraction).", "Measured: volume 14.63 Å³/atom (diffraction)."], "structure": {"cell": {"a": 5.602}, "sites": [["Th", "4a", 0, 0, 0], ["O", "8c", 0.25, 0.25, 0.25]], "relaxed_in": "r²SCAN", "before_relaxation": {"source": "a measured one from the Crystallography Open Database", "space_group": "Fm-3m", "cell": {"a": 5.592}, "sites": [["Th", "4a", 0, 0, 0], ["O", "8c", 0.25, 0.25, 0.25]]}}, "notes_on_the_results": {"notes": ["Through its 8 O, Th shares edges with 12 Th.", "Learned potentials relaxed some other structures of this formula and put them higher, and DFT didn't calculate them. The nearest is in space group Pnma, and is estimated to lie about 140 meV per atom higher.", "The relaxed crystal is itself among the listed phases, one from the Materials Project, and the Materials Project or the COD lists a sample in its space group.", "No moments survive from a start with parallel spins.", "The band gap is indirect, from a point near k = (0.52, 0.52, 0) to a point near k = (0.66, 0.66, 0). At their nearest, the two edges' k-points lie 0.22 Å⁻¹ apart. The least direct gap lies at a point near k = (0.6, 0.6, 0). Here k is in the reciprocal axes of the conventional cell."]}, "run_times": {"relaxation_and_ground_state": ["Our DFT code, r²SCAN single point, 3 runs (3 atoms): from 3 s (6×6×6 k-mesh, spin-polarised) to 3 s (5×5×5 k-mesh) on 4 vCPUs, summing to 9 s.", "Our DFT code, r²SCAN relaxation (3 atoms, 6×6×6 k-mesh, 4 steps): 4 s on 4 vCPUs (Intel Xeon 6975P-C).", "Our DFT code, r²SCAN single point with band energies, 3 runs (3 atoms, 6×6×6 k-mesh): from 4 s (bands at 70 k-points) to 5 s (bands at 22 k-points) on 4 vCPUs, summing to 14 s.", "Our DFT code, r²SCAN+SOC single point with band energies (3 atoms, 5×5×5 k-mesh, bands at 12 k-points): 5 s on 4 vCPUs (AMD EPYC).", "Together these used 2.1 vCPU-minutes."]}}